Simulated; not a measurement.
{"formula": "AgGaSiS4", "space_group": "I-4", "property": "point defect", "of": {"defect": "Sn on Ga's site"}, "method": {"name": "HSE06 supercell at one k-point, with the atoms held where r²SCAN left them after a search in PBEsol, and corrected for its size", "program": "VASP 6.6.1, with our DFT code for the band gap and the permittivities, and pydefect 0.10.1 for the correction"}, "notes": ["Charges from +1 to −1 were calculated, in a supercell of 56 atoms whose images lie 11.5 Å apart. There, at one mean-value k-point, away from Γ, VASP relaxed eight defect structures with PBEsol, and then, with r²SCAN, the best at each charge that the defect held. A relaxation stops, often at its first step in the second functional, once it is predicted to gain under 4 meV more in the first or 8 meV in the second, and that gain is counted. One that runs out of steps may have up to 50 meV left. The size correction (after Kumagai and Oba) uses a static permittivity of 8.1 to 8.2 by axis.", "Only the nearest neighbours are listed, so longer bonds may be left out.", "The remaining notes are on the crystal's structure and ground state.", "r²SCAN puts Cu's and Ag's filled d levels too high, so such a compound's gap is typically 0.6 to 1.1 eV too narrow, and can close."], "caution": "Some of these results are doubtful; see the notes after them.", "structure": {"cell": {"a": 5.735, "c": 9.425}, "sites": [["Ag", "2a", 0, 0, 0], ["Ga", "2b", 0, 0, 0.5], ["Si", "2c", 0, 0.5, 0.25], ["S", "8g", 0.2093, 0.253, 0.3617]], "relaxed_in": "r²SCAN", "starting_structure": "a calculated one from the Alexandria database"}, "values": {"host_band_gap_eV": 3.56, "stable_charges": [1, 0, -1], "transition_levels": [{"charges": "+1/0", "above_valence_band_eV": 2.16, "below_conduction_band_eV": 1.4}, {"charges": "0/-1", "above_valence_band_eV": 2.22, "below_conduction_band_eV": 1.33}]}, "ground_state": {"method": "r²SCAN", "program": "our DFT code", "energy_above_hull_meV_per_atom": 0, "magnetic_order": "none"}, "notes_on_the_results": {"notes": ["VASP then ran HSE06 on three of the defect's structures and on the perfect cell, with the atoms held. Those are the states that were stable in r²SCAN or might become so, and the hybrid hasn't tested any other charge. The valence-band top is the perfect cell's highest level, moved by r²SCAN's step from its k-point to the true top, and the gap of 3.6 eV is HSE06's by our DFT code.", "As the Fermi level rises through the gap, the defect's charge goes from +1 to 0, then −1. (+1/0) lies 2.16 eV above the valence-band top and 1.40 eV below the conduction-band bottom. (0/−1) lies 2.22 eV above the valence-band top and 1.33 eV below the conduction-band bottom.", "Counting from the valence-band top, the study from r²SCAN's energies, in the same gap, has (+1/0) at 2.07 eV; (0/−1) at 2.22 eV.", "At a charge of +1, it has 4 S at 2.42 Å, where Ga had 4 S at 2.29 Å. At a charge of 0, with one unpaired electron and 88% of the atoms' spin on one Sn and four S, it has 4 S at 2.58 Å, where Ga had 4 S at 2.29 Å. At a charge of −1, it has 4 S at 2.65 to 2.75 Å, where Ga had 4 S at 2.29 Å, and lies 0.6 Å off the site, and one S atom has moved 0.8 Å away from the defect's site.", "The charge 0 is stable by only 0.03 eV, which is within this method's error, so it may not be stable at all. HSE06 often makes so wide a gap too narrow, by a few tenths of an eV or, in the widest, by over 2 eV, so levels may lie further from one edge or both than is given, and one just inside the true gap may be missed."], "on_the_method": {"known_error": "Twenty donors' levels were 0.13 eV from measured ones on average, but the eight deeper than 0.1 eV were 0.3 off and the worst 1.2."}}, "run_times": {"this_property": ["Our DFT code, r²SCAN single point (7 atoms, 4×4×4 k-mesh): 6 s on 4 vCPUs (AMD EPYC).", "Our DFT code, HSE06 single point with band energies (7 atoms, 4×4×4 k-mesh, bands at 3 k-points): 27 s on 16 vCPUs (AMD EPYC).", "Our DFT code, r²SCAN single point with band energies (7 atoms, 5×5×5 k-mesh, bands at 4 k-points): 7 s on 4 vCPUs (AMD EPYC).", "Our DFT code, r²SCAN DFPT Γ-point phonons, permittivity and Born charges with their ground state (7 atoms, 4×4×4 k-mesh, further k-points of its own for the field's response): 15 s on 16 vCPUs (AMD EPYC).", "pydefect, finite-size charge corrections, 9 runs: 2 s each on 4 vCPUs (Intel Xeon), summing to 18 s.", "Its runs, timed or not, include those on the perfect crystal, and the semilocal search for the defect's structures."]}}